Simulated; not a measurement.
{"property": "core-level binding energies and their shifts (XPS)", "surface": "β-Si₃N₄(0001) with 6.0 NH₂ and 6.0 NH per nm²", "species": "What this step leaves on the surface.", "step": "First ligand exchange, on β-Si₃N₄(0001) with 6.0 NH₂ and 6.0 NH per nm²: RuCp₂ binds at N–H and loses Cp as CpH", "equation": "N–H* + RuCp₂ → N–Ru(C₅H₅)* + CpH", "notation": "A star marks what is bound to the surface. Cp is cyclopentadienyl.", "molecules": ["RuCp₂, bis(cyclopentadienyl)ruthenium", "CpH, cyclopentadiene"], "structure_from": "r²SCAN+rVV10 in our DFT code relaxed it, after a search with a learned potential. In that functional the step's energy is +2.04 eV, where a negative one is downhill. That doesn't show that the step occurs, and the product may have lower forms.", "series": ["Core levels after a step on several surfaces: RuCp₂ binds at X–H and loses Cp as CpH, changing the surface", "Core levels after a step on β-Si₃N₄(0001) with 6.0 NH₂ and 6.0 NH per nm²: M(C₅H₅)₂ binds at N–H and loses Cp as CpH, changing the central atom M", "Core levels after a step on β-Si₃N₄(0001) with 6.0 NH₂ and 6.0 NH per nm²: RuL₂ binds at N–H and loses L as HL, changing the ligand L"], "slab": "The slab was cut from the bulk crystal, with five atomic planes. Its lowest layers are held at the bulk's places, and their cut bonds are capped with H. Its top was annealed with the learned potential PET-MAD-S 1.6, and r²SCAN+rVV10 then chose among several forms. Here its cell has 45 Si, 69 N, 49 H, Ru and 5 C in all, on 1.50 nm², which makes 0.67 of the added species per nm². The crystal's own narrow channels run straight through the slab, to its held back.", "definition": "A binding energy is the energy that takes one electron out of that atom's core shell, with the other electrons relaxed and the nuclei held, as in the main line of an X-ray photoelectron spectrum (XPS). It counts from the clean face's vacuum level, with the substrate's own lines held where they are on the clean face, as spectra are aligned in practice. A measured spectrum counts from the sample's Fermi level, and so lies several eV lower, so it's the distances between the lines here, the substrate's included, that compare with one. A shift is this line less the other, so that a positive one is a higher binding energy. Its initial-state part is the change in the depth of the shell's Kohn–Sham level without a hole, and its final-state part is the rest, which is negative where the hole is better screened. Satellites, multiplets and vibrations are left out.", "method": "Plane-wave PAW DFT in VASP 6.6.1, in r²SCAN, HSE06 and PBEsol, all on that one structure, with a cutoff of 450 eV, real-space projectors, Gaussian smearing of 0.05 eV, the Γ point, and the Coulomb kernel cut off across the vacuum. The PAW files are Si_GW, N_GW, H, Ru and C. Each energy is the difference of two self-consistent total energies, with and without the hole (ΔSCF). The hole is spherical and has no spin, and the rest of the core is frozen. The runs have no spin. The electron leaves the slab. Our own classical correction turns the thin slab, with a hole in every cell, into a thick solid with one hole. It treats the hole as a charge in a layered dielectric (after Komsa and Pasquarello, Phys. Rev. Lett. 110, 095505, 2013), whose permittivity is the slab's own answer to a field in r²SCAN. With a hole the bands' fillings are held, with few or no empty bands, so VASP's warnings of too few bands and of their order are expected. The energy is minimised until a step gains under 3 meV, or for at most 16 steps (twice, if those still gain over 30), in PBEsol from the ground state's orbitals, and then in each other functional from the last one's. That aims at the state which grows out of the ground state, though where the hole pulls an empty level down, electrons can drift into it. Charges are Bader's, from critic2, and count the hole's own. They're only a rough guide to a shift, since a hole makes its atom's basin swell, and the border between two atoms of one element moves easily. So a species' gain of Bader electrons overstates what the hole draws from the slab, most of all where its atom is bonded to the surface. A bond here is a distance within about 0.4 Å of the sum of two covalent radii.", "scale": "The calculation gives only differences, so each functional is made to match one measured line of each element, which no shift depends on: Ru 3d5/2 at 280 eV from the Fermi level in ruthenium (as given by the X-Ray Data Booklet), with HSE06 made to match r²SCAN on RuCp2 gas instead; C 1s at 290.84 eV in CH4 gas (as given by Wang and Chong, 2025); N 1s at 405.52 eV in NH3 gas (as given by Jana and Herbert, 2023); Si 2p3/2 at 107.1 eV in SiH4 gas (our estimate from the 107.3 eV that Ozaki et al., 2016 give for Si 2p, which we take for the doublet's centre). ", "known_errors": "Our lab check was on OH, water and small molecules on oxides, half of them on TiO₂. r²SCAN missed 14 measured shifts between two lines of one element in one sample by 0.30 eV on average, or 11% of their mean size (HSE06 by 0.31 eV and PBEsol by 0.29 eV), and by 1.1 at most, and had the right sign in 14 of the 14 of 0.2 eV or more. It missed 4 distances between lines of unlike elements by 0.34 eV on average, or 0.16% (HSE06 by 0.26 eV and PBEsol by 0.53 eV), and by 0.5 at most. That met our own marks. It had no case like this one, with such a species on this sort of substrate, so these values' errors may be larger. A transition metal's own line in a compound is less sure: r²SCAN missed 6 measured shifts of Ti, Cr, Fe and Co between gases by 0.45 eV on average, or 18% (HSE06 by 0.30 eV). The scale of Ru is set in a metallic crystal, and carries over to other materials less well. On such scales r²SCAN's binding energies of gases were off from measurements by -0.1 to +0.1 eV for Sn, -1.2 to -0.3 eV for Ti, -1.1 to -0.3 eV for Cr, +0.3 to +0.4 eV for Fe and +0.2 to +0.9 eV for Co (at most 0.3%), and no other element was tested. A distance between such a line and another element's has that error too, and shifts between like compounds should be surer. On the molecules by which we chose the PAW files, r²SCAN's shifts differed on average from those of all-electron PySCF, whose whole core relaxes, by 0.34 eV for Ru (5%; 3 molecules; 0.07 eV in the final-state part alone), 0.05 eV for C (1%; 10 molecules; 0.03 eV in the final-state part alone), 0.04 eV for N (1%; 8 molecules; 0.02 eV in the final-state part alone) and 0.18 eV for Si (7%; 6 molecules; 0.11 eV in the final-state part alone). In tests on a few insulators and semiconductors, a line moved by 0.03 eV on average and 0.16 at most with the holes twice as far apart, at the same coverage (21 holes, in PBEsol); by 0.03 eV on average and 0.10 at most with a thicker slab (9 holes, in PBEsol); by 0.01 eV on average and 0.08 at most with a finer k-mesh (15 holes, in PBEsol); by 0.03 eV on average and 0.13 at most with a cutoff of 600 eV and exact projectors (9 holes, in r²SCAN). Between our thin slabs of one compound, the distance of the substrate's own lines from each other varies by up to about 0.4 eV (0.7 in SrTiO₃). No shift of a surface species from a free molecule was checked against measurements, and such a one also has the error of the face's vacuum level. The lines are for this coverage, and include the field of the species in the other cells. In three PBEsol tests outside metals, a quarter of the coverage moved a line by 0.14 to 0.37 eV, or 14 to 27% of the species' change to the vacuum level. A line also depends on its structure: bonds 0.02 Å shorter moved one molecule's Hf 4f by 0.22 eV.", "substrate": {"about": "Its own lines are of a hole on one atom near the clean slab's middle, which is only 4 Å under its outermost atoms, moved by their initial-state shifts to the mean of that element's atoms there.", "binding_energy_eV": {"Si 2p3/2": {"r²SCAN": 104.67, "HSE06": 104.68, "PBEsol": 104.55}, "N 1s": {"r²SCAN": 400.42, "HSE06": 400.44, "PBEsol": 400.55}}, "standard_deviation_of_those_atoms'_levels_in_r²SCAN_eV": {"Si": 0.05, "N": 0.1}, "electronic_permittivity_in_the_slab's_middle_in_r²SCAN": 4.1, "change_of_the_vacuum_level_from_the_clean_face's_in_r²SCAN_eV": 0.31}, "lines": [{"line": "Ru 3d5/2", "atom": "Ru1", "which_is": "Ru in C5H5Ru, bonded to 5 C, and to 2 N of the surface", "atoms_like_it_with_itself": 1, "bond_lengths_ang": {"C": [2.09, 2.09, 2.14, 2.15, 2.22], "surface N": [1.94, 2.5]}, "height_over_the_clean_face's_outermost_heavy_atom_ang": 1.3, "binding_energy_eV": {"r²SCAN": 284.35, "HSE06": 284.46, "PBEsol": 284.18}, "shifts": [{"from": "free RuCp2's Ru bonded to 10 C", "eV": {"r²SCAN": -1.42, "HSE06": -1.3, "PBEsol": -1.53}, "initial-state_part_in_r²SCAN_eV": -0.46, "final-state_part_in_r²SCAN_eV": -0.96}], "in_r²SCAN": {"bader_charge_without_and_with_the_hole_e": [0.67, 0.49], "species'_gain_of_bader_electrons_with_the_hole": 0.51, "correction_for_the_hole's_images_already_included_eV": 2.33}}, {"line": "C 1s", "atom": "C2", "which_is": "C in C5H5Ru, bonded to H, 2 C and Ru", "atoms_like_it_with_itself": 5, "bond_lengths_ang": {"H": [1.08], "C": [1.43, 1.44], "Ru": [2.09]}, "height_over_the_clean_face's_outermost_heavy_atom_ang": 3.1, "binding_energy_eV": {"r²SCAN": 288.94, "HSE06": 289.09, "PBEsol": 288.98}, "shifts": [{"from": "free RuCp2's C bonded to H, 2 C and Ru", "eV": {"r²SCAN": -1.15, "HSE06": -1.09, "PBEsol": -1.24}, "initial-state_part_in_r²SCAN_eV": -0.28, "final-state_part_in_r²SCAN_eV": -0.87}], "in_r²SCAN": {"bader_charge_without_and_with_the_hole_e": [-0.12, -1.18], "species'_gain_of_bader_electrons_with_the_hole": 0.3, "range_of_the_like_atoms'_initial-state_shifts_from_this_one_eV": [-0.17, 0.01], "correction_for_the_hole's_images_already_included_eV": 2.42}}, {"line": "N 1s", "atom": "N3", "which_is": "surface N bonded to H and Si, and to Ru of the species", "atoms_like_it_with_itself": 1, "bond_lengths_ang": {"H": [1.01], "Si": [1.7], "species Ru": [1.94]}, "hydrogen_bonds": ["accepted from N, 2.38 Å from the H"], "height_over_the_clean_face's_outermost_heavy_atom_ang": 0.1, "binding_energy_eV": {"r²SCAN": 400.64, "HSE06": 400.62, "PBEsol": 400.87}, "shifts": [{"from": "the substrate's own line", "eV": {"r²SCAN": 0.22, "HSE06": 0.18, "PBEsol": 0.32}, "initial-state_part_in_r²SCAN_eV": 0.52, "final-state_part_in_r²SCAN_eV": -0.3}], "in_r²SCAN": {"bader_charge_without_and_with_the_hole_e": [-1.6, -1.4], "correction_for_the_hole's_images_already_included_eV": 2.21}}, {"line": "N 1s", "atom": "N4", "which_is": "surface N bonded to 3 Si, and to Ru of the species", "atoms_like_it_with_itself": 1, "bond_lengths_ang": {"Si": [1.77, 1.77, 1.78], "species Ru": [2.5]}, "height_over_the_clean_face's_outermost_heavy_atom_ang": -1.1, "binding_energy_eV": {"r²SCAN": 400.96, "HSE06": 401.02, "PBEsol": 401.14}, "shifts": [{"from": "the substrate's own line", "eV": {"r²SCAN": 0.54, "HSE06": 0.58, "PBEsol": 0.59}, "initial-state_part_in_r²SCAN_eV": 0.68, "final-state_part_in_r²SCAN_eV": -0.14}], "in_r²SCAN": {"bader_charge_without_and_with_the_hole_e": [-2.24, -1.71], "correction_for_the_hole's_images_already_included_eV": 2.08}}], "agreement_of_the_functionals": {"shifts_whose_sign_they_agree_on": 4, "shifts_whose_sign_they_disagree_on": 0, "their_mean_span": "0.14 eV, or 17% of the shifts' mean size"}, "clean_face's_top_atoms'_binding_energies_in_r²SCAN_eV": ["N bonded to 2 H and Si, 0.0 Å deep: 402.16", "N bonded to H and 2 Si, 1.5 Å deep: 400.95", "N bonded to 3 Si, 1.2 Å deep: 400.59", "N bonded to 3 Si, 2.9 Å deep: 400.64"], "structure": {"about": "In Å, with z along the outward normal. The atoms with lines are numbered, and the rest of the species and the slab's nearest atoms follow.", "cell_ang": [[13.158, 0.0, 0.0], [-6.579, 11.395, 0.0], [0.0, 0.0, 22.0]], "atoms": ["Ru1 0.00 0.00 0.00", "C2 0.71 -0.66 1.86", "N3 -0.23 -1.49 -1.22", "N4 -0.03 0.86 -2.35", "C 1.27 0.64 1.61", "C -0.71 -0.52 1.90", "C -1.02 0.87 1.67", "C 0.21 1.59 1.54", "H 2.33 0.87 1.54", "H 1.26 -1.58 1.99", "H -1.43 -1.31 2.07", "H -2.01 1.30 1.66", "H 0.31 2.65 1.35", "H -0.43 -2.45 -1.00", "Si -0.71 -0.76 -2.68", "Si 1.69 1.12 -2.66", "Si -1.10 2.24 -2.64", "H -1.71 1.89 -0.43", "H 1.77 1.76 -0.45", "H 1.96 -1.09 -2.06", "N -2.14 2.22 -1.28", "N 2.18 2.08 -1.32", "N 2.33 -0.46 -2.77", "N -2.39 -0.50 -2.79", "N -0.04 3.58 -2.77", "H 0.72 3.54 -2.09", "H 0.69 -4.01 -2.07", "H -2.74 0.14 -2.08", "N -0.27 -1.54 -4.16", "N -0.06 -3.98 -2.77", "N -2.00 2.28 -4.13", "N 2.17 1.88 -4.14", "N -0.04 0.88 -5.55", "H 3.16 2.27 -1.24", "H -3.48 -1.61 -1.12", "H -2.79 2.98 -1.15", "Si 0.44 -3.11 -4.15"]}, "run_times": ["the ground state of a slab in VASP, in PBEsol and then r²SCAN and then HSE06, with its answer to a field (169 atoms): 2,136 s on 16 vCPUs (AMD EPYC).", "a core hole of a slab in VASP, in PBEsol and then r²SCAN and then HSE06, 4 runs (169 atoms): 923 to 1,135 s each on 16 vCPUs (AMD EPYC, Intel Xeon)."]}